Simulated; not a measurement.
{"formula": "Ca5Te4S", "space_group": "Immm", "property": "orbital make-up of the electronic states", "method": {"name": "r²SCAN+rVV10, with Löwdin's projections of the states", "program": "our DFT code", "known_error": "In our tests on 61 crystals, our DFT code and VASP agreed within 0.05 eV on a centre and 1 point on a share nine times in ten, but another choice of orbitals often changes a share by 10 to 60% of itself, and typically moves a centre by 0.1 eV, or by 0.3 for an early metal's d and 0.7 for a metal's p."}, "notes": ["Our DFT code projects the states on free atoms' orbitals, made orthogonal by Löwdin's method, and our own script averages over energy, so counts and shares are approximate.", "A shell's centre is the mean energy of the middle 80% of its filled states, over all its element's atoms, and its marks are the means around their 10% and 90% points. Its count includes its share of the bonds, so a formally empty shell has one too.", "Energies are from the valence-band top, and states are counted down to −17 eV. A shell may have gaps between its marks, so its centre is a mean and needn't be a level. Weight in a distant band can pull a mark far out, and the centre too.", "The shares of the highest filled and the lowest empty state are means over any states that are degenerate with them. Those within 0.3 eV can differ, since a flatter band nearby can outweigh that state.", "The rest of the states lies in shells that aren't named, such as most elements' outer s, or in no orbital, as between the atoms. Most metals' empty p shells aren't projected on, so their neighbours' counts and shares take in part of that weight.", "The empty d shell of Ca is projected on for the shares, and not for the counts.", "The d shell of Ca is wide enough to take in part of the neighbours' states, so its weight in the filled states can be too high.", "These states are calculated without spin–orbit coupling, which would split Te 5p.", "The remaining notes are on the crystal's structure and ground state.", "The gap in r²SCAN+rVV10 is typically 20 to 30% too narrow, by our tests.", "With spin–orbit coupling a gap in r²SCAN+rVV10 is usually too narrow, so it needn't be nearer the real one than the gap without."], "values": {"filled_shells": {"Te 5s": {"electrons_per_atom": 1.8, "centre_eV": -10.21, "lower_mark_eV": -10.5, "upper_mark_eV": -10.0}, "Te 5p": {"electrons_per_atom": 5.4, "centre_eV": -1.75, "lower_mark_eV": -3.0, "upper_mark_eV": -0.9}, "S 3p": {"electrons_per_atom": 5.4, "centre_eV": -2.27, "lower_mark_eV": -3.1, "upper_mark_eV": -1.5}}, "shares_within_0.3_eV_of_the_valence_band_top_percent": {"Te 5p": 88, "Ca 3d": 6, "S 3p": 4, "the rest": 1}, "shares_within_0.3_eV_of_the_conduction_band_bottom_percent": {"Ca 3d": 90, "Te 5p": 2, "the rest": 8}, "shares_of_the_highest_filled_state_percent": {"Te 5p": 93, "S 3p": 4, "Ca 3d": 2, "the rest": 1}, "shares_of_the_lowest_empty_state_percent": {"Ca 3d": 92, "the rest": 8}}, "structure": {"cell": {"a": 4.369, "b": 6.245, "c": 22.054}, "sites": [["Ca", "2a", 0, 0, 0], ["Ca", "4i", 0, 0, 0.2027], ["Ca", "4i", 0, 0, 0.4117], ["Te", "4j", 0.5, 0, 0.0993], ["Te", "4j", 0.5, 0, 0.3052], ["S", "2d", 0.5, 0, 0.5]], "relaxed_in": "r²SCAN+rVV10", "starting_structure": "a calculated one from the Alexandria database"}, "ground_state": {"method": "r²SCAN+rVV10", "program": "our DFT code", "energy_above_hull_meV_per_atom": 41, "magnetic_order": "none"}, "run_times": {"this_property": ["Our DFT code, r²SCAN+rVV10 single point with density of states, 2 runs (10 atoms, 6×6×6 k-mesh, 13×13×13 k-mesh for the density of states): 44 to 45 s each on 16 vCPUs (AMD EPYC).", "Of these, the runs added for the analysis of the shells (methods run: r²SCAN+rVV10) used 12 vCPU-minutes.", "Of these, the runs added for the analysis of the band edges (methods run: r²SCAN+rVV10) used 12 vCPU-minutes.", "A calculation may also rest on runs that weren't added for it."]}}